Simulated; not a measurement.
{"formula": "Ba2TiOF6", "space_group": "Cc", "property": "surface energy and band edges", "of": {"face": "(1 1 -1)", "terminations": ["F, with BaF at 0.31 Å beneath it as cut", "F, with O at 0.24 Å beneath it as cut"]}, "method": {"name": "r²SCAN on a slab", "program": "dft"}, "notes": ["The cut breaks 14.8 Ba–F (2.62 to 3.05 Å) and 1.9 Ti–O (2.07 Å) bonds per nm², for the two new faces together.", "The slab's two sides differ, so its energy and stress are their means, and any pair of numbers is in the order of the terminations.", "The slab is bare and stoichiometric. A learned potential (PET-OMat) chose its cut.", "The remaining notes are on the crystal's structure and ground state.", "In a wide-gap oxide of Ti, V, Nb, Ta, Mo or W, the gap in r²SCAN is typically 0 to 15% below the measured edge of absorption, by our tests."], "caution": "Some of these results are doubtful; see the notes after them.", "values": {"mean_surface_energy_J_per_m2": null, "ionisation_energy_eV": null, "electron_affinity_eV": null}, "structure": {"cell": {"a": 11.411, "b": 9.306, "c": 7.224, "beta": 126.73}, "sites": [["Ba", "4a", 0, 0.1203, 0], ["Ba", "4a", 0.2027, 0.3265, 0.655], ["Ti", "4a", 0.3767, 0.0063, 0.569], ["O", "4a", 0.3723, 0.0632, 0.7934], ["F", "4a", 0.0018, 0.1456, 0.3719], ["F", "4a", 0.0584, 0.4053, 0.1771], ["F", "4a", 0.1872, 0.0863, 0.8903], ["F", "4a", 0.2814, 0.1823, 0.3906], ["F", "4a", 0.3165, 0.4585, 0.0477], ["F", "4a", 0.4769, 0.1687, 0.209]], "relaxed_in": "r²SCAN", "starting_structure": "a measured one from the Crystallography Open Database", "slab": {"atoms": 60, "thickness_A": 17.1, "surface_cell": {"a": 7.36, "b": 7.56, "gamma": 104.3}}}, "ground_state": {"method": "r²SCAN", "program": "dft", "energy_above_hull_meV_per_atom": 7, "magnetic_order": "none"}, "notes_on_the_results": {"notes": ["As cut, the slab has an electric field inside, from a polar cut or from charge that passes between its sides, and it wasn't relaxed. Another termination of this face needn't have one. Such a field tilts a slab's levels, and makes its energy depend on its thickness. So its figures are unreliable, and none is given as a value."], "on_the_method": {"known_error": "None applies, since it gives no value."}}, "run_times": {"this_property": ["The learned potential PET-OMat, first guess at the structure, which DFT may not use (20 atoms): 8 s on 4 vCPUs (Intel Xeon).", "The learned potential PET-OMat, screening and relaxations of candidate slabs, 5 runs (at most 128 atoms): from 2.1 min (1 face) to 13 min (12 faces) on 16 vCPUs, summing to 24 min.", "r²SCAN relaxation in a fixed cell, 2 runs (6 k-points, cell with vacuum, 9 steps): 47 s (60 atoms) and 1.7 min (100 atoms) on 16 vCPUs (AMD EPYC).", "r²SCAN single point, 15 runs: from 20 s (40 atoms, 30 k-points) to 7.0 min (60 atoms, 64 k-points, cell with vacuum) on 16 vCPUs (AMD EPYC), summing to 27 min.", "r²SCAN single point, 5 runs (20 atoms): from 19 s to 34 s (both of those: 45 k-points) on 4 vCPUs (AMD EPYC), summing to 2.1 min.", "r²SCAN single point with band energies (100 atoms, 9 k-points, bands at 17 k-points, cell with vacuum): 3.0 min on 16 vCPUs (AMD EPYC).", "r²SCAN single point with band energies, 2 runs (20 atoms, bands at 1 k-point): 14 s (3×3×3 k-mesh) and 16 s (18 k-points) on 4 vCPUs (AMD EPYC).", "HSE06 single point with band energies (20 atoms, 18 k-points, bands at 2 k-points): 30 s on 16 vCPUs (AMD EPYC).", "HSE06 single point (60 atoms, 4 k-points, cell with vacuum): 21 min on 16 vCPUs (AMD EPYC).", "Together these used 21 vCPU-hours.", "These runs were for 7 cuts of its faces together."]}}